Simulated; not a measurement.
{"material": "amorphous Si₆₉Al₂₅B₆ oxide", "family": "silicate glasses and oxynitrides", "design": {"base": "Si", "second": "Al", "second_percent": 25, "third": "B", "third_percent": 6, "fourth": null, "fourth_percent": 0, "nitrogen": 0}, "nominal_atomic_percent": {"Al": 8.79, "B": 2.11, "O": 64.85, "Si": 24.25}, "method": "One cell of this glass, which learned potentials quenched from the melt and DFT then relaxed. One cell's values scatter about the glass's. Springs kept the hot anions from pairing. So fast a quench leaves more disorder than a real glass has, and the composition may really crystallise or unmix. VASP then calculated the cells in r²SCAN+rVV10 at one k-point, without spin. A cell counts as relaxed if no force is over 0.15 eV/Å. A learned potential proposes how the ions follow a strain or a field, and directions in which it slides are pinned. That can leave one cell's modulus a fifth too high. The moduli are Voigt's averages, an upper bound. Neighbours are counted within 1.32 times the cation's usual distance to its three nearest anions, and their means are over the cations. The mean bond length averages each kind of bond's median. The formation energy is from the elements' crystals and molecules, whose runs had their own cutoff and k-meshes, with no correction. The electrons' responses are plain r²SCAN's. The spectrum is of independent electrons on a finer mesh, with the empty bands raised by HSE06's shift. Tauc's line is fitted where α is 30,000 to 200,000 per cm, and no gap is given where it ends well below the cells' lowest transitions. The index is at 633 nm, from ε∞ in a finite field, with that spectrum's dispersion.", "check_against_measurements": {"summary": "Against measurements on dense films and bulk glasses of oxides and oxynitrides, this method's mean error, and its root-mean-square error in a change, were: density 1% low and 5% (45 cases); Young's modulus 18% low and 21% (29 cases); index 1% high and 3% (34 cases); dielectric constant κ 3% low and 37% (76 cases); Tauc gap 13% low and 23% (31 cases, and 1 with no value). Over amorphous materials of all sorts, they were 1% high and 2% for 50 bond lengths, and 1% high and 13% for 53 coordination numbers. No formation energy or thermal conductivity was compared.", "properties": {"density": {"bar": "met", "least_change_taken_as_resolved": "12%"}, "Young's modulus": {"bar": "missed, with an error in a change of 21% (23% among films), against a bar of 11% and 64% for predicting no change", "least_change_taken_as_resolved": "26%"}, "refractive index": {"bar": "missed, with an error in a change of 4.1% among films, against a bar of 3.5% and 19% for predicting no change", "least_change_taken_as_resolved": "7%"}, "dielectric constant κ": {"bar": "missed, with an error in a change of 37% (45% among films), against a bar of 15% and 90% for predicting no change", "least_change_taken_as_resolved": "57%"}, "Tauc gap": {"bar": "missed, with an error in a change of 23%, against a bar of 9% and 39% for predicting no change", "least_change_taken_as_resolved": "26%"}, "mean bond length": {"bar": "missed, with an error in a change of 2.7% among films, against a bar of 2% and 22% for predicting no change", "least_change_taken_as_resolved": "4%"}, "mean coordination number": {"bar": "missed, with an error in a change of 13% (15% among films), against a bar of 10% and 69% for predicting no change", "least_change_taken_as_resolved": "17%"}}}, "atoms_in_the_cell": {"Al": 9, "B": 1, "O": 65, "Si": 25}, "density_g_per_cm3": 2.24, "youngs_modulus_gpa": 62.709, "mean_coordination": 4.0, "mean_bond_length_angstrom": 1.642, "formation_energy_ev_per_atom": -2.964, "bulk_modulus_gpa": 37.26, "shear_modulus_gpa": 25.711, "failures": [], "structure_from_the_learned_potential": {"cubic_cell_side_angstrom": 11.424, "positions_angstrom": {"Al": [[0.256, 1.167, 5.668], [4.736, 10.78, 5.705], [4.524, 3.922, 10.287], [10.15, 4.87, 10.97], [11.152, 5.919, 5.302], [2.962, 8.922, 1.019], [7.898, 3.803, 0.662], [6.375, 1.788, 10.309], [3.208, 7.293, 3.14]], "B": [[0.508, 10.245, 2.098]], "O": [[4.665, 2.188, 10.832], [4.616, 0.329, 4.296], [7.919, 5.586, 8.139], [2.36, 2.643, 0.285], [4.507, 2.798, 3.276], [3.536, 5.291, 2.692], [2.648, 0.382, 10.685], [8.348, 4.781, 10.597], [9.057, 10.447, 6.513], [3.434, 6.223, 7.235], [5.61, 8.22, 0.206], [0.514, 2.522, 4.652], [0.081, 0.157, 2.116], [11.27, 3.531, 11.105], [10.879, 7.819, 8.674], [11.076, 9.383, 2.746], [5.816, 10.769, 7.037], [6.041, 0.287, 9.517], [10.446, 5.165, 8.898], [1.784, 5.085, 0.567], [0.964, 9.375, 7.251], [1.092, 9.651, 9.884], [6.763, 4.652, 1.602], [7.584, 10.876, 4.332], [9.474, 4.578, 1.32], [3.365, 9.818, 5.975], [3.608, 7.0, 4.773], [6.371, 6.541, 9.898], [10.727, 1.59, 7.012], [1.651, 9.912, 1.51], [6.201, 7.142, 2.535], [3.886, 7.012, 9.719], [10.51, 6.858, 2.182], [4.22, 8.837, 2.416], [7.542, 2.253, 0.036], [3.894, 0.869, 1.64], [3.574, 4.428, 5.193], [4.433, 4.921, 0.253], [3.446, 9.429, 10.874], [1.519, 7.595, 3.101], [8.893, 3.353, 7.783], [10.664, 4.725, 3.747], [6.719, 9.734, 2.097], [6.185, 3.855, 9.591], [1.491, 6.26, 9.031], [10.945, 6.41, 10.929], [3.383, 4.436, 9.142], [9.918, 5.365, 6.334], [8.638, 0.861, 8.412], [1.584, 0.238, 6.148], [8.361, 1.495, 5.895], [5.834, 4.988, 3.982], [6.342, 0.932, 2.497], [5.429, 9.032, 9.099], [8.303, 5.823, 3.364], [7.727, 9.87, 8.694], [3.121, 7.15, 1.178], [8.803, 0.015, 2.161], [0.864, 3.366, 2.195], [10.033, 2.248, 2.85], [2.916, 10.697, 8.376], [10.193, 0.24, 4.479], [1.361, 5.69, 5.688], [10.354, 10.341, 8.776], [10.791, 7.463, 4.636]], "Si": [[11.378, 7.843, 3.195], [7.162, 5.207, 9.513], [8.954, 10.706, 8.131], [4.369, 4.318, 3.809], [11.265, 3.188, 3.39], [2.955, 5.879, 5.731], [2.556, 10.376, 9.934], [4.801, 1.231, 2.972], [11.383, 6.473, 9.399], [7.321, 11.092, 2.722], [9.191, 1.886, 7.277], [6.77, 5.648, 2.844], [6.175, 10.384, 8.587], [8.731, 0.024, 5.314], [3.387, 1.433, 0.197], [1.126, 3.608, 0.618], [9.701, 5.556, 2.619], [5.728, 8.487, 1.787], [0.128, 9.284, 8.635], [2.197, 10.384, 6.913], [3.059, 5.963, 8.776], [9.328, 4.905, 7.705], [3.232, 5.548, 1.051], [5.281, 7.757, 10.087], [10.139, 0.631, 2.816]]}}, "structure_relaxed_by_dft": {"cubic_cell_side_angstrom": 11.395, "positions_angstrom": {"Al": [[0.257, 1.168, 5.657], [4.737, 10.757, 5.691], [4.504, 3.891, 10.269], [10.116, 4.86, 10.93], [11.123, 5.901, 5.287], [2.955, 8.91, 1.017], [7.888, 3.78, 0.672], [6.365, 1.783, 10.284], [3.207, 7.282, 3.135]], "B": [[0.515, 10.244, 2.094]], "O": [[4.656, 2.165, 10.809], [4.606, 0.33, 4.283], [7.885, 5.575, 8.119], [2.357, 2.639, 0.272], [4.483, 2.795, 3.248], [3.528, 5.287, 2.69], [2.622, 0.382, 10.637], [8.319, 4.765, 10.577], [9.029, 10.419, 6.497], [3.443, 6.2, 7.227], [5.607, 8.195, 0.206], [0.518, 2.522, 4.64], [0.091, 0.188, 2.12], [11.235, 3.523, 11.062], [10.831, 7.795, 8.635], [11.055, 9.384, 2.754], [5.815, 10.743, 7.019], [6.023, 0.277, 9.507], [10.404, 5.154, 8.888], [1.776, 5.08, 0.559], [0.976, 9.323, 7.216], [1.105, 9.586, 9.849], [6.755, 4.639, 1.602], [7.558, 10.862, 4.316], [9.457, 4.576, 1.315], [3.374, 9.775, 5.94], [3.618, 6.979, 4.764], [6.329, 6.504, 9.877], [10.697, 1.589, 6.996], [1.649, 9.905, 1.489], [6.176, 7.12, 2.537], [3.85, 6.993, 9.713], [10.492, 6.862, 2.17], [4.206, 8.819, 2.414], [7.534, 2.234, 0.042], [3.866, 0.848, 1.632], [3.565, 4.41, 5.189], [4.425, 4.9, 0.255], [3.462, 9.411, 10.846], [1.521, 7.588, 3.1], [8.865, 3.341, 7.792], [10.652, 4.731, 3.737], [6.704, 9.714, 2.084], [6.168, 3.813, 9.568], [1.475, 6.241, 8.996], [10.916, 6.402, 10.909], [3.36, 4.41, 9.13], [9.896, 5.334, 6.318], [8.609, 0.85, 8.402], [1.583, 0.229, 6.127], [8.325, 1.501, 5.89], [5.827, 4.968, 3.987], [6.321, 0.941, 2.474], [5.409, 8.994, 9.065], [8.293, 5.82, 3.363], [7.714, 9.822, 8.687], [3.114, 7.14, 1.171], [8.786, 0.021, 2.142], [0.867, 3.362, 2.184], [9.99, 2.27, 2.842], [2.917, 10.654, 8.341], [10.164, 0.262, 4.471], [1.361, 5.682, 5.681], [10.349, 10.325, 8.741], [10.76, 7.447, 4.631]], "Si": [[11.352, 7.842, 3.194], [7.131, 5.18, 9.492], [8.932, 10.668, 8.118], [4.359, 4.307, 3.802], [11.24, 3.19, 3.381], [2.955, 5.865, 5.724], [2.556, 10.339, 9.898], [4.779, 1.227, 2.954], [11.344, 6.464, 9.374], [7.303, 11.074, 2.705], [9.162, 1.879, 7.272], [6.759, 5.633, 2.848], [6.163, 10.349, 8.57], [8.701, 0.032, 5.303], [3.372, 1.417, 0.189], [1.121, 3.6, 0.605], [9.686, 5.559, 2.607], [5.714, 8.466, 1.786], [0.133, 9.249, 8.597], [2.203, 10.342, 6.877], [3.043, 5.94, 8.761], [9.293, 4.89, 7.689], [3.225, 5.54, 1.047], [5.253, 7.733, 10.066], [10.109, 0.65, 2.81]]}}, "run_times": ["melt and quench on the learned potential PET-MAD-S 1.6 (with VASP's single points, to correct its pressure), 6 runs (97 to 102 atoms): 5,555 to 7,754 s each on 4 vCPUs (AMD EPYC).", "r²SCAN+rVV10 relaxation in VASP, 6 runs (97 to 102 atoms): 246 to 356 s each on 16 vCPUs (AMD EPYC, Intel Xeon).", "r²SCAN response to a field in VASP, 4 runs (97 to 102 atoms): 981 to 1,810 s each on 16 vCPUs (AMD EPYC, Intel Xeon).", "r²SCAN+rVV10 force constants in VASP, 4 runs (97 to 102 atoms): 355 to 779 s each on 16 vCPUs (AMD EPYC, Intel Xeon).", "r²SCAN+rVV10 elastic constants in VASP, 6 runs (97 to 102 atoms): 605 to 1,428 s each on 16 vCPUs (AMD EPYC, Intel Xeon).", "HSE06 levels in VASP, 4 runs (97 to 102 atoms): 80 to 209 s each on 16 vCPUs (AMD EPYC, Intel Xeon).", "r²SCAN optical spectrum in VASP, 4 runs (97 to 102 atoms): 375 to 2,052 s each on 16 vCPUs (AMD EPYC, Intel Xeon).", "r²SCAN response to a field in VASP (again, by damped steps, as the Born charges had missed their sum rule), 3 runs (97 to 102 atoms): 953 to 3,114 s each on 16 vCPUs (AMD EPYC, Intel Xeon)."]}